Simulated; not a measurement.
{"formula": "CsRbAuP", "space_group": "P2_1/m", "property": "effective masses", "method": {"name": "r²SCAN+rVV10 without spin–orbit coupling or phonons, as the bare bands' conductivity masses, averaged over each edge's carriers at 300 K", "program": "The DFT code and BoltzTraP2 26.3.1", "known_error": "In our tests against HSE06 with spin–orbit coupling, r²SCAN's mean masses were 8% off for the electrons of 12 semiconductors and 13% off for the holes of nine, which were mostly too light."}, "notes": ["A carrier's mass is the harmonic mean over directions.", "The distance to the next band is the least at one k-point, among the states within 0.1 eV of the edge.", "Spin–orbit coupling on its heavy atoms can change the masses markedly.", "Coordinates of k are in the reciprocal axes of the conventional cell."], "caution": "The crystal's structure or ground state is in some doubt; see the notes after the results.", "values": {"electron_mass_mₑ": 0.38, "electron_masses_by_direction_mₑ": {"along b": 0.27, "at 12° from the normal to the ab plane": 0.45, "at 12° from a": 0.5}, "electron_density_of_states_mass_mₑ": 0.39, "effective_density_of_conduction_states_at_300_K_per_cm3": 6e+18, "conduction_bottom_at": "zone-boundary point k = (0.5, 0, 0)", "distance_to_the_next_conduction_band_eV": 0.7, "hole_mass_mₑ": 1.6, "hole_masses_by_direction_mₑ": {"at 19° from c": 1.1, "along b": 1.3, "at 19° from the normal to the bc plane": 4.0}, "hole_density_of_states_mass_mₑ": 1.5, "effective_density_of_valence_states_at_300_K_per_cm3": 4.6e+19, "valence_top_at": "Γ", "distance_to_the_next_valence_band_eV": 0.86}, "structure": {"cell": {"a": 6.679, "b": 6.398, "c": 6.337, "beta": 108.69}, "sites": [["Cs", "2e", 0.1742, 0.25, 0.5433], ["Rb", "2e", 0.504, 0.25, 0.1923], ["Au", "2a", 0, 0, 0], ["P", "2e", 0.7487, 0.25, 0.7855]], "relaxed_in": "r²SCAN+rVV10", "starting_structure": "a calculated one from the Open Quantum Materials Database"}, "ground_state": {"method": "r²SCAN+rVV10", "program": "dft", "energy_above_hull_meV_per_atom": 3, "magnetic_order": "none"}, "notes_on_the_results": {"notes": ["The remaining notes are on the crystal's structure and ground state.", "At its size, the gap in r²SCAN+rVV10 is typically 20 to 40% too narrow, by our tests, and can be under half the real one."]}, "run_times": {"this_property": ["r²SCAN+rVV10 single point with band energies, 5 runs (8 atoms, 96 k-points): from 12 s (bands at 228 k-points) to 26 s (bands at 320 k-points) on 16 vCPUs (Intel Xeon), summing to 86 s.", "BoltzTraP2, band interpolation and Boltzmann transport (8 atoms, 2 bands, 548 irreducible k-points): 7 s on 4 vCPUs (AMD EPYC).", "Together these used 23 vCPU-minutes."]}}